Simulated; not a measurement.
{"what": "Modifying a surface, as before an etch: Cl replaced by F, on Ge(100)-(2×1), with one Cl on each dimer atom", "coverage": "1 exchange in the cell, which is 0.8 per nm², or 1/8 for each (1×1) cell of the unreconstructed face", "series": "The coverage changes, through 1, 2, 4, 6 and 8 in the cell.", "method": "Plane-wave PAW DFT in our DFT code, with a smooth cutoff centred on 570 eV, a Γ-centred 3×3 mesh, a dipole correction, and Gaussian smearing of 0.02 eV, extrapolated to zero. Slabs and gases were relaxed in r²SCAN+rVV10. RPBE, rev-vdW-DF2 and HSE06 are single points on the r²SCAN+rVV10 structures and lattice, and of those only rev-vdW-DF2 has dispersion. The cell keeps the untreated lattice, so a modified layer can be strained. Energies have no zero-point, thermal or spin–orbit terms, and none is a barrier. Each slab's energy had a search for lower electronic states, spin-polarised ones included (a lighter one in HSE06). Each gas is the lowest of a few shapes, in each functional's own lowest spin, which needn't be the measured ground state.", "starting_surface": "Cl₈Ge₅₆H₁₆, over 128.0 Å². The slab was cut from the bulk crystal, with 7 atomic layers and an H-capped back. The lowest 2 layers and their H are held.", "search": "Basin hopping with short anneals, on the learned potentials PET-MAD-XS and PET-MAD-S (1.6), which have no spin, tried 5,328 structures, with the added atoms on the surface, in its bonds and beneath it. The lowest structures on like materials were also tried here, first on a learned potential. The surface's own atoms could move, but none was added or lost beyond the exchange, which fixes only the net composition. A structure didn't count if a molecule had come off, if two like added atoms had bonded, if one lay among the held atoms, or if it stood over 6 Å above the starting top. DFT calculated 4 of them and relaxed 2, with PET-MAD-S choosing the optimiser's steps. The lowest in this cell needn't be the real surface's form, nor one that it can reach.", "known_errors": "This kind's check against measurements passed for structures, and missed for energies and levels. In r²SCAN+rVV10, 25 bond lengths of adatoms on metals, Si and Ge were off by a mean 1.3% (0.03 Å), and the commonest site was right in all 30 layers, though for I on Ni(100) the lowest structure was a rebuilt one, and not the measured overlayer. It overbound H, O, Cl and I on metals by a mean 12% of the bond to the free atom (0.41 eV in 14 cases, against a mark of 8%), and by 28% in the four with a halogen. On those 14, rev-vdW-DF2 erred by 12% and RPBE by 5%. They take the lowest calculated coverage, which can be below the measured one. In r²SCAN+rVV10, eight changes of a work function, ionisation energy or electron affinity were off by a mean 38% (0.51 eV, against a mark of 25%), and 11 of 12 measured signs were right. The largest error was 87% (2.6 eV), for O on diamond, where the search found a rebuilt layer that the real surface needn't have. No binding energy was checked on a semiconductor. Against nine measured enthalpies of reactions among main-group gases, the bare electronic energies were off by a mean 2% (0.16 eV) in r²SCAN+rVV10, 8% in RPBE, 5% in rev-vdW-DF2 and 2% in HSE06. Against four of tungsten's fluorides, which also lack spin–orbit coupling, r²SCAN+rVV10 overbound by a mean 7% (0.9 eV). Removal energies haven't been checked against measurements, and aren't etch rates. They can jump by several eV between coverages, with how well the hole heals. Of about 1,600 whose remaining atoms another calculation also reached, a fifth were over 10% lower with the rest in its lowest known form. RPBE's removal energies can be far below the others'. In one test each on Si, TiN and HfO₂, relaxing the slabs in RPBE at its own volume raised them by 1, 5 and 19% (up to 0.65 eV), which closed under a fifth of that difference. A second search, twice as hard and from another seed, ended over 0.05 eV a cell above or below the first in 3 of 78 plain overlayers, and in 33 of 76 rebuilt layers. Those 33 differed by a median 3% of the mean reaction energy (0.04 eV), and four by over 10%. On the same structures and one k-point, VASP differed from our DFT code by a mean 0.7% in both 173 reaction energies (0.01 eV) and 100 removal energies (0.03 eV).", "lowest_structure_in_r²SCAN+rVV10": "The added atoms lie on the surface, and break none of its back bonds.", "reaction_energies_eV (negative is downhill)": [{"reaction": "Cl(surface) + HF(g) → F(surface) + HCl(g)", "mean_from_the_starting_surface": {"r²SCAN+rVV10": 0.34, "RPBE": 0.27, "rev-vdW-DF2": 0.39, "HSE06": 0.33}, "methods_on_its_sign": "they agree"}, {"reaction": "Cl(surface) + 1/2 F₂(g) → F(surface) + 1/2 Cl₂(g)", "mean_from_the_starting_surface": {"r²SCAN+rVV10": -1.51, "RPBE": -1.52, "rev-vdW-DF2": -1.46, "HSE06": -1.59}, "methods_on_its_sign": "they agree"}], "taking_off_an_atom": {"about": "The energy to take one atom of the surface into the gas, alone or with ligands from within 5 Å. PET-MAD-S ranked up to 12 unlike atoms that have enough within that reach, mostly with only their own and the nearest others, and DFT relaxed what the easiest of those left behind. That had no further search, so each value is an upper bound on its reaction's energy in this cell. A lone atom was taken from a modified site. Bonds and moves are net changes, since a like atom can drop into the hole. Only these products were tried.", "from_this_surface": [{"leaves_as": "GeF(g)", "its_unpaired_electrons_in_r²SCAN+rVV10": 1, "energy_eV": {"r²SCAN+rVV10": 4.63, "RPBE": 3.32, "rev-vdW-DF2": 3.78, "HSE06": 4.47}, "methods_on_the_sign": "they agree", "bonds_cut": {"Ge–Ge": 3}, "its_ligands": "It had 1 of its 1 ligand already.", "atoms_tried": 4, "largest_move_of_the_rest_Å": 1.55, "with_the_rest_in_its_lowest_known_form": {"about": "Another calculation reached a lower structure of the remaining atoms, from another starting surface on the same held atoms. Getting there from this one may take several hops, which weren't calculated.", "energy_eV": {"r²SCAN+rVV10": 4.39, "RPBE": 3.44, "rev-vdW-DF2": 3.6, "HSE06": 4.27}}}], "from_the_starting_surface": [{"leaves_as": "GeCl(g)", "its_unpaired_electrons_in_r²SCAN+rVV10": 1, "energy_eV": {"r²SCAN+rVV10": 4.75, "RPBE": 3.36, "rev-vdW-DF2": 3.96, "HSE06": 4.51}, "methods_on_the_sign": "they agree", "bonds_cut": {"Ge–Ge": 3}, "its_ligands": "It had 1 of its 1 ligand already.", "atoms_tried": 2, "largest_move_of_the_rest_Å": 1.55, "with_the_rest_in_its_lowest_known_form": {"about": "Another calculation reached a lower structure of the remaining atoms, from another starting surface on the same held atoms. Getting there from this one may take several hops, which weren't calculated.", "energy_eV": {"r²SCAN+rVV10": 4.51, "RPBE": 3.48, "rev-vdW-DF2": 3.78, "HSE06": 4.32}}}]}, "the_modified_layer": {"about": "All in r²SCAN+rVV10, as means over each group. For the surface's own atoms, two numbers are the values before and after the modification. Bonds are judged by distance. A back bond joins two of the starting surface's atoms, other than H and terminal groups, and counts as broken once it's 25% longer or another atom has gone into it. ICOHP (more negative for a stronger covalent bond, and not a bond energy) and the bond order ICOBI come from our DFT code's own, still provisional projection, and compare only between bonds of the same elements. Bader's charges are left out where their basins are in doubt. Löwdin's depend on the projection, and show only trends.", "added_atoms": [{"atoms": "1 F, bonded to 1 Ge", "height_over_those_Å": 1.63, "Bader_charge_e": -0.7, "Löwdin_charge_e": -0.45, "F–Ge": {"length_Å": 1.738, "ICOHP_eV": -7.03, "ICOBI": 0.69}}], "lowest_and_highest_added_atom_over_the_starting_top_Å": [-0.43, -0.43], "mean_distance_to_the_nearest_like_added_atom_Å": {"F": 11.31}, "the_surface's_atoms": [{"atoms": "1 Ge, bonded to 1 F of the added atoms", "rise_Å": -0.03, "Bader_charge_e": [0.52, 0.72], "change_of_Löwdin_charge_e": 0.29, "back_bonds_an_atom": {"before": 3.0, "kept": 3.0}, "kept_back_bonds": {"to": "Ge", "length_Å": [2.473, 2.472], "ICOHP_eV": [-4.98, -5.08], "ICOBI": [0.832, 0.834]}}], "broken_back_bonds_in_the_cell": 0}, "levels_eV": {"about": "The edges are the highest filled and lowest empty levels on the mesh, from the vacuum over the top face. The whole slab's are often states of its untreated back, so the upper half's take only levels with a third or more of their weight above about the starting slab's middle, and can jump by 1 eV or more as a level crosses that share. They are a thin slab's, which may be surface states, and aren't the bulk's ionisation energy or electron affinity.", "edges": {"r²SCAN+rVV10": {"before": {"whole_slab": [-6.4, -5.08], "upper_half": [-6.4, -5.08]}, "after": {"whole_slab": [-6.47, -5.14], "upper_half": [-6.47, -5.14]}}, "HSE06": {"before": {"whole_slab": [-6.65, -4.92], "upper_half": [-6.65, -4.92]}, "after": {"whole_slab": [-6.74, -5.01], "upper_half": [-6.74, -5.01]}}}, "rise_of_the_vacuum_level_over_the_held_atoms'_potential": {"r²SCAN+rVV10": 0.07, "RPBE": 0.07, "rev-vdW-DF2": 0.07, "HSE06": 0.07}}, "other_structures": {"others_that_r²SCAN+rVV10_relaxed_to_within_0.01_to_0.2_eV_a_cell": 0, "some_with_other_sites_or_bonds (which needn't be the next lowest)": [{"r²SCAN+rVV10_energy_above_this_one_eV_a_cell": 0.48, "added_atoms": "1 F bonded to 1 Ge. Broken bonds of the surface's own: 1."}]}, "structure": {"about": "Relaxed in r²SCAN+rVV10, in Cartesian Å, and without its 56 deepest atoms.", "cell": [[11.313, 0.0, 0.0], [0.0, 11.313, 0.0], [0.0, 0.0, 31.0]], "added": ["F 11.22 5.75 12.86"], "others": ["Cl 8.47 8.50 13.28", "Cl 5.65 0.01 13.28", "Cl 8.51 2.85 13.27", "Cl 2.80 8.46 13.27", "Cl 11.31 0.02 13.26", "Cl 5.64 5.67 13.26", "Cl 2.79 2.88 13.25", "Ge 9.00 7.97 11.26", "Ge 5.12 0.53 11.26", "Ge 7.96 3.36 11.25", "Ge 2.30 9.01 11.25", "Ge 0.52 10.80 11.25", "Ge 6.17 5.14 11.25", "Ge 3.34 2.32 11.25", "Ge 10.78 6.19 11.23", "Ge 7.00 1.48 10.01", "Ge 4.18 9.97 10.01", "Ge 7.14 7.01 10.00", "Ge 9.96 9.84 10.00", "Ge 9.83 4.30 10.00", "Ge 1.36 7.14 10.00", "Ge 1.48 1.35 9.99", "Ge 4.31 4.18 9.99"]}, "run_times": ["r²SCAN+rVV10 relaxation of the starting surface in our DFT code, with other functionals' single points (80 atoms): 775 s on 16 vCPUs (AMD EPYC).", "r²SCAN+rVV10 relaxations of a gas in our DFT code, with other functionals' single points, 6 runs (2 atoms): 93 to 1,851 s each on 8 vCPUs (AMD EPYC).", "relaxations with the treatment undone, on the learned potential PET-MAD-S (1.6): 192 s on 16 vCPUs (Intel Xeon).", "r²SCAN+rVV10 relaxations of the surfaces that products leave behind, in our DFT code, with other functionals' single points, 2 runs (78 atoms): 4,196 to 6,022 s each on 16 vCPUs (Intel Xeon).", "HSE06 single points in our DFT code, from r²SCAN+rVV10's states, 2 runs (80 atoms): 101 to 105 s each on one H100.", "a look for atoms to remove, on the learned potential PET-MAD-S (1.6), 2 runs: 26 to 32 s each on 16 vCPUs (AMD EPYC, Intel Xeon).", "basin hopping on the learned potentials PET-MAD-XS and PET-MAD-S (1.6), 2 runs (80 atoms): 748 to 772 s each on 16 vCPUs (AMD EPYC, Intel Xeon).", "r²SCAN+rVV10 relaxations of a coverage's candidates in our DFT code, with other functionals' single points (80 atoms): 3,677 s on 16 vCPUs (Intel Xeon).", "relaxations with a learned potential, and not DFT (80 atoms): 1 s on one shared H100."]}